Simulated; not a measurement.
{"property": "XPS core-level shifts at a defect", "host": "bixbyite In₂O₃", "formula": "In2O3", "space_group": "Ia-3", "defect": "F on a site of O next to Si on a site of In", "symbol": "F_O–Si_In(+2)", "charge": 2, "series": ["Core-level shifts of Si in bixbyite In₂O₃", "Core-level shifts of F in bixbyite In₂O₃", "Core-level shifts of the host's atoms around a guest on a site of O next to Si on a site of In in bixbyite In₂O₃"], "method": "Every value is calculated by DFT, and not measured, in the plane-wave PAW program VASP 6.6.1. The cell has 160 sites, on a lattice from r²SCAN in our DFT code, with one mean-value k-point, a cutoff of 410 eV and the PAW files F, In_d, O and Si_GW. The start is the lowest state of this charge in an earlier search of many sites, shapes and spins, in r²SCAN and HSE06. Its relaxation is in the meta-GGA r²SCAN, as a closed shell. That state's bonds, charges and core levels are used to choose at most three atoms, within 5.5 Å of the defect. On that structure, r²SCAN, the screened hybrid HSE06 and the GGA PBEsol give each one's binding energy as the difference of two total energies (ΔSCF), without and with a whole core hole. Its electron leaves the cell, the valence electrons relax, and the atoms and the other core electrons are held. The hole has no spin, and there is no spin–orbit coupling. Such an energy holds a constant of the PAW file, so only its shift is given, from a reference in the same supercell. Our own code aligns each cell with the perfect one by its far atoms' core levels, and takes out the potential of a charged defect's images, as Kumagai and Oba's point charges (Phys. Rev. B 89, 195205) in the crystal's calculated static permittivity. Bader charges are from critic2, with the smooth valence density summed in the whole density's basins, so they can differ from all-electron ones. The warm-ups start from neutral atoms' density, which in a charged cell draws a harmless warning from VASP's mixer (BRMIX).", "definitions": "A positive shift is to a higher binding energy. It's that between two peaks of one sample, with one Fermi level, in the limit of few defects. A defect that moves the Fermi level also moves all the peaks together, which isn't counted. A charged defect's own potential is counted, with no screening by free carriers or by a nearby defect of the other sign. The initial-state part is from the Kohn–Sham core level in the ground state, and the screening part is the rest, which is negative where the electrons screen the hole better than at the reference. The final state is the one that an SCF with a closed shell reached, and there are no satellites, widths or intensities. Few atoms lie beside a dilute defect, so a shift doesn't show that its peak could be seen. A small v is a vacancy.", "lab_check": "This method missed its lab check, whose mark was a mean miss of 25%. On 36 shifts of a host's atom with one or two known bonds changed, r²SCAN's mean miss was 0.63 eV, or 56% of the measured shifts' mean size (59% in HSE06 and 52% in PBEsol). Of the 34 that were measured at 0.3 eV or more, it gave 33 the right sign and 1 almost no shift, but it gave the smaller shift of Si–H in silicon the wrong sign. All are lines of O, C, Si, Ge or As, so no metal's line was checked, and none was measured at a lone defect in a bulk crystal. They are of the same bond at a surface, at an interface or in a film, where its strain, screening and charge differ. Our shift was too large in 13 of the 14 where our defect was charged (mostly O–H), and too small in 15 of the 22 where it was neutral. On 6 shifts between two forms of a guest, mostly in heavily doped or implanted samples, r²SCAN's mean miss was 2.55 eV (89%), with every sign right. Most of that miss is from two shifts in SiO₂ between forms of opposite charge, which it made about 2.5 times too large.", "known_error": "In our tests in r²SCAN, a cell about twice as large moved 35 shifts at 16 charged defects by a mean 0.02 eV (1.5% of their mean size) and at most 0.08, and 12 shifts at 6 neutral ones by a mean 0.04 eV (6%) and at most 0.15, at a deep defect in silicon. A cutoff of 600 eV with harder PAW files for the light elements moved 20 shifts by a mean 0.01 eV (0.7%). Like atoms' core levels in the perfect cells differ by up to 0.04 eV, and mostly by under 0.01, so a shift of under 0.1 eV means little. Searching 61 defects again, with three times the random moves, found a lower state at 7 of their 183 stable charges (4%).", "notes": ["In our tests on a few gas molecules, the frozen core of this PAW file for Si made Si 2p shifts about 10% larger than all-electron ΔSCF's in PySCF with bonds to F or Cl, and about 20% with bonds to O."], "lines": [{"line": "Si 2p", "atom": "Si1", "which": "the defect's own Si", "neighbours_in_r²SCAN": "4 O at 1.67 to 1.70 Å", "Bader_charge_in_r²SCAN_e": 3.16, "against": "the line of Si_In(+1) in the same crystal", "shift_eV": {"r²SCAN": -0.08, "HSE06": -0.1, "PBEsol": -0.11}, "agreement_between_methods": "The three methods don't settle the sign, as at least one is within 0.1 eV of zero. They span 0.03 eV.", "parts_in_r²SCAN_eV": {"initial_state": -0.38, "screening": 0.3}, "alignment_and_images_included_in_r²SCAN_eV": 0.27, "reference_sites_in_r²SCAN": [{"neighbours": "6 O at 1.86 Å", "Bader_charge_e": 3.18}]}, {"line": "F 1s", "atom": "F2", "which": "the defect's own F", "neighbours_in_r²SCAN": "3 In at 2.16 to 2.23 Å, 4 O at 2.64 to 2.79 Å and 1 Si at 2.80 Å", "Bader_charge_in_r²SCAN_e": -0.8, "against": "the line of F_O(+1) in the same crystal", "shift_eV": {"r²SCAN": 0.06, "HSE06": 0.06, "PBEsol": 0.09}, "agreement_between_methods": "The three methods agree that it's within 0.1 eV of zero. They span 0.03 eV.", "parts_in_r²SCAN_eV": {"initial_state": -0.06, "screening": 0.12}, "alignment_and_images_included_in_r²SCAN_eV": 0.2, "reference_sites_in_r²SCAN": [{"neighbours": "4 In at 2.23 to 2.42 Å and 5 O at 2.75 to 2.84 Å", "Bader_charge_e": -0.81}]}, {"line": "O 1s", "atom": "O4", "which": "the O whose bonds the defect changes most, or one of several such, which is on or near a site of its own, 1.7 Å from the nearest part of the defect", "neighbours_in_r²SCAN": "1 Si at 1.69 Å and 2 In at 2.32 to 2.49 Å", "Bader_charge_in_r²SCAN_e": -1.49, "against": "the line of O in the perfect crystal", "shift_eV": {"r²SCAN": 1.27, "HSE06": 1.26, "PBEsol": 1.13}, "agreement_between_methods": "The three methods agree on the sign. They span 0.14 eV, or 11% of their mean size.", "parts_in_r²SCAN_eV": {"initial_state": 0.9, "screening": 0.37}, "alignment_and_images_included_in_r²SCAN_eV": 0.49, "reference_sites_in_r²SCAN": [{"neighbours": "4 In at 2.13 to 2.23 Å", "Bader_charge_e": -1.29}]}], "structure_in_r²SCAN": {"shape": "One Si lies on a 6-fold site of In, with 4 O at 1.67 to 1.70 Å. One F lies 0.44 Å from a 4-fold site of O, with 3 In at 2.16 to 2.23 Å, 4 O at 2.64 to 2.79 Å and 1 Si at 2.80 Å. Those two atoms are 2.80 Å apart. The site of In that holds Si is of kind 2 of 2, which has 6 O at 2.13 to 2.23 Å in the perfect crystal.", "largest_force_eV_per_Å": 0.02, "triplet_above_the_closed_shell_at_this_structure_and_k_point_eV": 2.24, "nearest_and_most_shifted_atoms": {"columns": "atom, x, y and z (Å from the defect's middle), Bader charge (e), and initial-state shift (eV; F 1s, In 3d, O 1s and Si 2p) from its own site in the perfect crystal, or for one of the defect's own atoms from its reference", "rows": ["Si1 -0.718 -0.838 0.858 +3.16 -0.38", "F2 0.718 0.838 -0.857 -0.80 -0.06", "O3 -1.652 -1.915 1.730 -1.49 +0.98", "O4 -1.732 -0.025 -0.218 -1.49 +0.90", "O5 0.422 0.002 1.783 -1.49 +0.93", "O6 0.275 -1.866 -0.058 -1.47 +1.12", "In7 -1.099 1.668 -1.673 +1.96 +0.98", "In8 1.818 1.617 0.910 +1.95 +1.09", "In9 1.904 -0.977 -1.370 +1.96 +0.86", "O10 -2.087 0.742 2.433 -1.26 +0.07", "O11 0.430 2.620 -2.783 -1.27 +0.52", "O12 3.174 0.270 -0.067 -1.27 +0.81", "O13 2.785 0.208 -2.863 -1.28 +0.58", "O14 2.751 3.039 -0.446 -1.28 +0.51", "O15 -1.835 2.910 -0.097 -1.27 +0.86", "O16 0.378 2.904 1.827 -1.27 +0.81", "In17 -3.234 -0.930 -1.992 +1.92 +0.91", "In18 1.776 -0.937 3.746 +1.91 +0.92"]}, "references": {"F_O(+1)": "One F lies on a 4-fold site of O, with 4 In at 2.23 to 2.42 Å and 5 O at 2.75 to 2.84 Å.", "Si_In(+1)": "One Si lies on a 6-fold site of In, with 6 O at 1.86 Å. The site of In that holds Si is of kind 1 of 2, which has 6 O at 2.18 Å in the perfect crystal."}, "primitive_cell_Å": ["5.0785 5.0785 5.0785", "5.0785 -5.0785 -5.0785", "-5.0785 5.0785 -5.0785"], "supercell_matrix": [[-1, 1, 0], [-1, -1, -2], [-1, -2, -1]], "nearest_image_Å": 14.4}, "run_times": ["r²SCAN relaxation in VASP, with core levels and a triplet's single point, 3 runs (160 atoms): 1,347 to 1,729 s each on 16 vCPUs (AMD EPYC).", "r²SCAN relaxation of the perfect cell in VASP, with core levels and Bader charges (160 atoms): 545 s on 16 vCPUs (AMD EPYC).", "r²SCAN single point in VASP, and its Bader charges in critic2, 4 runs (160 atoms): 360 to 977 s each on 16 vCPUs (AMD EPYC, Intel Xeon).", "r²SCAN single points without a core hole and with each, in VASP, from a semilocal warm-up, 4 runs (160 atoms): 712 to 2,631 s each on 16 vCPUs (AMD EPYC, Intel Xeon).", "HSE06 single point without a core hole, in VASP, from a semilocal warm-up, 4 runs (160 atoms): 1,614 to 2,853 s each on 16 vCPUs (AMD EPYC, Intel Xeon).", "HSE06 single point with a core hole, in VASP, from a semilocal warm-up, 6 runs (160 atoms): 1,598 to 2,932 s each on 16 vCPUs (AMD EPYC).", "PBEsol single points without a core hole and with each, in VASP, from a semilocal warm-up, 4 runs (160 atoms): 420 to 2,300 s each on 16 vCPUs (AMD EPYC).", "PBEsol single point without a core hole, in VASP, from a semilocal warm-up (160 atoms): 215 s on 16 vCPUs (AMD EPYC)."]}